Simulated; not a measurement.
{"formula": "KZr2(AsO4)3", "space_group": "R-3c", "property": "band gap under pressure", "method": {"name": "r²SCAN, from cells of slightly less and more volume with the shape and atoms relaxed, at 0 K", "program": "dft", "known_error": "In our tests of r²SCAN on nine mostly stiff crystals without moments, the gap's dE/d ln V was on average 1.0 eV from the measured one and its dE/dP 7 meV per GPa, though a soft crystal's error per GPa can be many times that."}, "notes": ["The remaining notes are on the crystal's structure and ground state.", "The gap in r²SCAN is typically 20 to 30% too narrow, by our tests."], "caution": "Some of these results are doubtful; see the notes after them.", "values": {"gap_slope_with_pressure_meV_per_GPa": null, "gap_slope_with_log_volume_eV": null, "least_direct_gap_slope_with_log_volume_eV": null, "hydrostatic_bulk_modulus_GPa": 105}, "structure": {"cell": {"a": 9.134, "c": 24.494}, "sites": [["K", "6b", 0, 0, 0], ["Zr", "12c", 0, 0, 0.1471], ["As", "18e", 0.2849, 0, 0.25], ["O", "36f", 0.0279, 0.191, 0.9063], ["O", "36f", 0.0411, 0.2038, 0.1946]], "relaxed_in": "r²SCAN", "starting_structure": "a calculated one from the Materials Project"}, "ground_state": {"method": "r²SCAN", "program": "dft", "energy_above_hull_meV_per_atom": 0, "band_gap_eV": 5.03, "magnetic_order": "none"}, "notes_on_the_results": {"notes": ["With 2% less and more volume (steps of 0.02 in ln V), and the shape and atoms relaxed, the pressure changes by +2.17 and −2.02 GPa, which is a bulk modulus of 105 GPa. Each 1% of volume changes a by 0.29% and c by 0.41%.", "The r²SCAN gap changes by +36 meV when squeezed and by −50 meV when stretched. Those make no single slope. The squeezed side alone gives a dE/d ln V of −1.82 eV and the stretched side −2.51, and neither counts as a result.", "The least direct gap changes by +26 meV when squeezed and by −39 meV when stretched. Those make no single slope. The squeezed side alone gives a dE/d ln V of −1.32 eV and the stretched side −1.93, and neither counts as a result."]}, "run_times": {"this_property": ["r²SCAN relaxation in a fixed cell, 5 runs (36 atoms, 4×4×4 k-mesh): from 14 s (5 steps) to 29 s (6 steps) on 16 vCPUs, summing to 1.9 min.", "r²SCAN single point with band energies, 3 runs (36 atoms, 16 k-points): from 17 s (bands at 26 k-points) to 23 s (bands at 25 k-points) on 16 vCPUs (Intel Xeon), summing to 59 s.", "Together these used 46 vCPU-minutes."]}}